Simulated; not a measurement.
{"fragment": "Al(acac)Cl", "formula": "AlC5H7O2Cl", "abbreviations": {"acac": "acetylacetonate, C5H7O2"}, "face": "RhAl(110)", "about": "Part of a network of reactions for the thermal atomic layer deposition of RhAl on itself. The slab was cut from the crystal at rev-vdW-DF2's lattice (a = 2.990 Å), and is 6.4 Å thick, with its lowest 50% of atoms held and Al and Rh outermost. In rev-vdW-DF2 it had the lowest surface energy of 8 endings of 5 low-index faces that aren't polar, each in its smallest cell, at chemical potentials midway between those of the film's equilibria with its two neighbouring solids. In rev-vdW-DF2's tests of this slab with Cl, CO and an adatom, a finer k-mesh than the energies' moved an energy of adsorption by up to 0.04 eV (2.3%), a wider cell (where the site was the same) by 0.009 eV (0.5%), and more held layers by 0.06 eV (3.7%), where the percentages are of those energies' mean size.", "method": "Plane-wave PAW DFT. rev-vdW-DF2 made the structures and vibrations, from starts that learned potentials proposed, and r²SCAN+rVV10, optB88-vdW and RPBE are single points on those structures. optB88-vdW is close kin to rev-vdW-DF2, so their agreement shows little, and RPBE has no dispersion, so it binds large fragments too weakly. A star marks what is adsorbed. Each fragment is alone in its cell on a clean face, where a film that grows is crowded and rough. Energies are electronic, with no zero-point energy unless they say so. The slab is Al32Rh32, with its lowest 32 atoms held, in a cell of 1.01 nm² by 25 Å, with a dipole correction. Its k-mesh is 2×2 shifted for structures and 3×3 for energies, which are extrapolated from a Gaussian smearing of 0.2 eV. Each energy had a search for lower electronic states. rev-vdW-DF2's also tested for a magnet, and the other methods have spin only where it found one. Free molecules and solids were relaxed in rev-vdW-DF2 too, in cells and meshes of their own, and each method has one cutoff for them and the slab. Atoms count as bonded within 1.22 times the sum of their covalent radii plus 0.1 Å, and hollows of different stacking aren't told apart. Wavenumbers are with the slab held still, so by the reduced mass the stretch of a bond to one of its atoms is too low, by up to about half where that atom is much the lighter.", "search": "The learned potential PET-MAD relaxed 112 starts, which were made by docking it at random sites. It then tried 96 changes to the lowest. Another learned potential relaxed 144 more starts. DFT relaxed 5 of the proposed structures.", "known_errors": ["Against 9 binding energies of H, O and small molecules on Ru, Rh and Ir, derived from measurements, the mean absolute error was 0.33 eV (29% of the mean size) in rev-vdW-DF2, 0.49 (43%) in r²SCAN+rVV10, 0.33 (29%) in optB88-vdW and 0.29 (25%) in RPBE. In rev-vdW-DF2, all of them were too strong. RPBE's error is mostly that of NH₃ and two alkanes, which it binds too weakly or not at all. In rev-vdW-DF2, 7 differences between them of over 0.2 eV (0.61 on average) were 25% off, and 100% had the right sign. So rev-vdW-DF2 missed our pass mark (0.2 eV and 25%, with differences under 50% off and 85% right in sign). Trends between faces are barely tested. No measured case had a halogen, a precursor or a large ligand, or was on Mo or a compound.", "In all 26 whole reactions that were checked against tabulated enthalpies (of metal halides, carbonyls and RuO₄), all four methods put the way from the gaseous precursor to the film too far uphill, by a mean 1.6 to 1.9 eV a molecule (47% to 57% of the mean size). Their spread doesn't show this error, and how it's shared among the steps is unknown.", "A random 75 early fragments were searched again, about three times as hard and from another seed. In rev-vdW-DF2 that found a state over 0.1 eV lower (3% of a mean formation energy) in 6 of them, by at most 0.8 eV. The larger ones among them had had about 50 to 65 starts on PET-MAD, where later ones have 112."], "first_starts_that_became_something_else_on_PET-MAD": {"Al(CH3C(O)CC(CH3)O)Cl* + H*": 1, "Al(cyclo[C(CH3)(O)C(CH3)(O)CH])Cl*": 1, "Al(acac)* + Cl*": 1}, "formation_energy_eV": {"reaction": "Al(solid) + 5 CH4(g) + 2 H2O(g) + HCl(g) → Al(acac)Cl* + 9 H2(g)", "rev-vdW-DF2": 0.46, "r²SCAN+rVV10": 0.77, "optB88-vdW": 0.13, "RPBE": 3.45, "range": "3.32 eV, 276% of their mean size (0.64 eV without RPBE)", "signs": "agree"}, "in_rev-vdW-DF2": {"bonded": "Al to 2 Al and 1 Rh; C to 1 Rh (×3); O to 1 Al (×2)", "bonds_to_the_slab_Å": {"Al1–Rh(s)": [2.48], "Al1–Al(s)": [2.75, 2.89], "C6–Rh(s)": [2.25], "O7–Al(s)": [1.95], "C8–Rh(s)": [2.25], "C10–Rh(s)": [2.25], "O15–Al(s)": [1.87]}, "own_bonds_Å": {"C2–C6": 1.51, "Al1–O7": 1.87, "C6–O7": 1.42, "C6–C8": 1.42, "C8–C10": 1.48, "C10–C11": 1.52, "Al1–O15": 1.86, "C10–O15": 1.45, "Al1–Cl16": 2.12}, "bader_charge_e": -0.57, "bader_charges_e": {"Al1": 2.26, "C2": 0.04, "C6": 0.38, "O7": -1.41, "C8": -0.08, "C10": 0.32, "C11": 0.04, "O15": -1.42, "Cl16": -0.82}, "work_function_eV": {"clean": 5.05, "with_it": 4.89}, "d_band_centre_of_the_bonded_atoms_when_clean_eV": -1.61, "largest_move_of_a_slab_atom_Å": 0.22, "poses_and_their_eV_above_it_on_the_structures_mesh": [["Al to 2 Al and 1 Rh; C to 1 Rh (×3); O to 1 Al (×2)", 0.0], ["Al to 1 Rh; Cl to 1 Rh", 0.16], ["Al to 1 Al and 1 Rh; C to 1 Rh (×2); O to 1 Al", 0.18], ["Al to 2 Al and 1 Rh; C to 1 Rh (×2); O to 1 Al", 0.23], ["Al to 1 Al and 2 Rh; C to 1 Rh; O to 1 Al; C to 1 Al; Cl to 1 Rh", 0.27]], "structure_Å": "Al1 0.00 0.00 2.08; C2 1.78 -3.62 2.83; H3 2.78 -4.08 2.87; H4 1.07 -4.35 2.39; H5 1.44 -3.41 3.86; C6 1.78 -2.33 2.06; O7 0.46 -1.81 1.98; C8 2.94 -1.51 2.05; H9 3.82 -1.99 2.49; C10 3.06 -0.05 1.92; C11 3.78 0.64 3.07; H12 3.20 0.49 4.00; H13 3.87 1.72 2.89; H14 4.78 0.22 3.21; O15 1.75 0.54 1.72; Cl16 -0.61 0.53 4.04; Al(s) -0.10 -2.14 0.14; Al(s) 1.59 0.38 -0.14; Rh(s) -1.01 0.31 -0.17; Rh(s) 2.60 -2.29 -0.04; Rh(s) 4.18 0.17 -0.02"}, "run_times": ["a search for a fragment's poses with the learned potential PET-MAD (80 atoms): 847 s on 16 vCPUs (Intel Xeon).", "relaxations with a learned potential, and not DFT (80 atoms): 31 s on one shared H100.", "rev-vdW-DF2 relaxation of a slab, 6 runs (64 to 80 atoms): 21 to 236 s each on 16 vCPUs (AMD EPYC, Intel Xeon).", "rev-vdW-DF2 single point on a slab, with a search for lower electronic states, 3 runs (64 to 80 atoms): 12 to 505 s each on 16 vCPUs (AMD EPYC, Intel Xeon).", "r²SCAN+rVV10 single point on a slab, with a search for lower electronic states, 2 runs (64 to 80 atoms): 72 to 96 s each on 16 vCPUs (AMD EPYC).", "optB88-vdW single point on a slab, with a search for lower electronic states, 2 runs (64 to 80 atoms): 21 to 45 s each on 16 vCPUs (AMD EPYC).", "RPBE single point on a slab, with a search for lower electronic states, 2 runs (64 to 80 atoms): 18 to 54 s each on 16 vCPUs (AMD EPYC, Intel Xeon).", "rev-vdW-DF2 force constants of an adsorbate by finite differences in the DFT code, 3 runs (80 atoms): 299 to 393 s each on 16 vCPUs (AMD EPYC)."]}